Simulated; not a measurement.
{"material": "AuCu on InGaP₂(110)", "family": "metallic compounds on III–V and II–VI semiconductors", "design": {"semiconductor": "InGaP2", "face": "(110)", "contact": "AuCu"}, "name": "AuCu on InGaP₂(110)", "semiconductor": "InGaP2", "semiconductor_face": "(110)", "contact": "AuCu", "contact_structure": "relaxed from COD 9004223", "contact_space_group": "P4/mmm", "spin": "none, so any magnetic order is left out", "terminating_element": null, "segregated_element": null, "method": "Periodic cells of alternating semiconductor and contact, each with two interfaces and its own orientation of the contact, which takes the strain. The learned potential PET-MAD chose each cell's endings and arrangement. Our DFT code then relaxed all but the semiconductor's middle in r²SCAN (PAW, 480 eV). A barrier joins r²SCAN's Fermi level to the bulk's HSE06 band edges through the electrostatic potential in that middle, with spin–orbit coupling in the valence edge. It and the interface energy are means of the cell's two interfaces. The interface energy is against the bulk semiconductor and the strained contact, whose strain energy is the learned potential's, at the chemical potentials given, which are in the middle of any range that is left free, and against the pure element for any added atoms. That with no reservoir has each cell at the potentials that favour it least, of those that the two crystals allow with the difference between the two mixed elements held as given. A relaxation has settled once its forces are under 0.12 eV/Å and the next step promises under 0.03 eV, or once they are under 0.35 eV/Å and two steps have gained under 0.03 eV.", "check_against_measurements": {"summary": "This method failed its comparison with measurements on such contacts. Against 47 published barriers of cleanly laid contacts on III–V crystals, nearly all pure metals and two on an antimony-covered face, it was 0.30 eV off (root mean square), and 0.19 eV too low on average. The difference between two contacts on one crystal was 0.22 eV off, which is worse than the 0.17 eV of predicting none, though the difference between two semiconductors under one metal did beat that. These compounds, the ordered alloys and interface energies are unchecked. So these values are this method's, and aren't known to be a real contact's.", "properties": {}}, "notes": ["every interface is clean and at 0 K; the search lets the outer 3 to 4 Å of each crystal mix, which for a reactive metal can take up most or all of the contact, as that may be only 11 Å thick", "the search is short and can miss the lowest arrangement, and the barriers have no image lowering or band bending", "the k-mesh is shifted to leave out the zone's centre, so states at a band's very edge aren't sampled; a negative barrier means that the Fermi level lies in the band, and its size is rough", "VASP supplied the band edges' small steps from the k-mesh to the true extrema, and the spin–orbit shift", "the two mixed elements' chemical potentials differ as the energies of formation of InP and GaP do, or as nearly as the contact allows", "InGaP₂ is an ordered crystal, which stands for the alloy with equal parts"], "electron_barrier_eV": 1.05, "hole_barrier_eV": 0.68, "hse06_band_gap_eV": 1.73, "interface_energy_J_per_m2": 0.71, "interface_energy_with_no_reservoir_J_per_m2": 0.8, "values_are": "means over the cells", "cells_without_a_result": 0, "barrier_standard_error_eV": 0.07, "barrier_standard_error_is": "from the 0.14 eV by which such a contact's cells usually scatter", "chemical_potentials_against_the_elements_eV": {"In": -0.35, "Ga": -0.64, "P": -0.35, "Au": -0.06, "Cu": -0.06}, "cells": [{"contact_face": "(001)", "contact_strains_percent": [-1.0, -1.0], "area_angstrom2": 114.3, "formula": "Au71Cu56Ga30In35P64", "electron_barrier_eV": 1.0, "hole_barrier_eV": 0.73, "interface_energy_J_per_m2": 0.69, "k_mesh": [6, 2, 1], "largest_force_eV_per_angstrom": 0.036, "relaxation_settled": true, "thickest_mixed_layer_angstrom": 0.0, "contact_atoms": 127, "contact_atoms_over_3.6_angstrom_from_the_semiconductors": 100, "structure_from_the_learned_potential": {"lattice_angstrom": [[0.0, 5.714, 0.0], [-20.01, 0.0, 0.0], [-5.182, 2.721, 43.026]], "species": ["Cu", "Cu", "Cu", "Cu", "Cu", "Cu", "Cu", "Cu", "Cu", "Cu", "Cu", "Cu", "Cu", "Cu", "Au", "Au", "Au", "Au", "Au", "Au", "Au", "Au", "Au", "Au", "Au", "Au", "Au", "Au", "Au", "P", "P", "In", "In", "In", "In", "In", "P", "P", "P", "P", "P", "P", "P", "Ga", "Ga", "Ga", "Ga", "Ga", "In", "In", "In", "In", "In", "P", "P", "P", "P", "P", "Ga", "P", "Ga", "P", "Ga", "P", "Ga", "P", "Ga", "P", "P", "In", "P", "In", "P", "In", "P", "In", "P", "In", "Ga", "P", "Ga", "P", "Ga", "P", "Ga", "P", "Ga", "P", "P", "In", "P", "In", "P", "In", "P", "In", "P", "In", "Ga", "P", "Ga", "P", "Ga", "P", "Ga", "P", "Ga", "P", "P", "In", "P", "In", "P", "In", "P", "In", "P", "In", "Ga", "P", "Ga", "P", "Ga", "P", "Ga", "P", "Ga", "P", "P", "P", "P", "P", "P", "In", "In", "In", "In", "In", "Ga", "Ga", "Ga", "Ga", "Ga", "P", "P", "P", "P", "P", "P", "P", "In", "In", "In", "P", "In", "In", "P", "P", "Au", "Au", "Au", "Au", "Au", "Au", "Au", "Au", "Au", "Au", "Au", "Au", "Au", "Au", "Cu", "Cu", "Cu", "Cu", "Cu", "Cu", "Cu", "Cu", "Cu", "Cu", "Cu", "Cu", "Cu", "Cu", "Au", "Au", "Au", "Au", "Au", "Au", "Au", "Au", "Au", "Au", "Au", "Au", "Au", "Au", "Cu", "Cu", "Cu", "Cu", "Cu", "Cu", "Cu", "Cu", "Cu", "Cu", "Cu", "Cu", "Cu", "Cu", "Au", "Au", "Au", "Au", "Au", "Au", "Au", "Au", "Au", "Au", "Au", "Au", "Au", "Au", "Cu", "Cu", "Cu", "Cu", "Cu", "Cu", "Cu", "Cu", "Cu", "Cu", "Cu", "Cu", "Cu", "Cu", "Au", "Au", "Au", "Au", "Au", "Au", "Au", "Au", "Au", "Au", "Au", "Au", "Au", "Au"], "cartesian_positions_angstrom": [[-7.994, 1.082, -16.25], [-7.994, 4.054, -16.231], [-16.485, 0.979, -16.211], [-19.512, 0.98, -16.211], [-16.501, 4.08, -16.199], [-19.498, 4.078, -16.198], [-10.953, 4.075, -16.168], [-5.037, 4.076, -16.175], [-5.026, 1.063, -16.18], [-10.964, 1.063, -16.172], [-13.718, 4.123, -16.119], [-2.27, 4.122, -16.123], [-2.276, 0.967, -16.099], [-13.712, 0.967, -16.095], [-17.999, 2.496, -14.685], [-9.427, 2.558, -14.559], [-6.558, 2.558, -14.563], [-0.843, 2.526, -14.528], [-15.145, 2.527, -14.528], [-18.0, 5.4, -14.453], [-6.55, 5.459, -14.481], [-9.437, 5.46, -14.481], [-12.318, 2.558, -14.445], [-3.67, 2.558, -14.452], [-15.184, 5.452, -14.166], [-0.806, 5.452, -14.168], [-3.713, 5.484, -14.161], [-12.276, 5.486, -14.156], [-7.997, 4.557, -12.264], [-15.94, 4.488, -12.022], [-0.053, 4.487, -12.023], [-2.033, 2.881, -11.984], [-18.002, 3.005, -12.005], [-13.959, 2.882, -11.983], [-5.93, 2.807, -11.963], [-10.063, 2.804, -11.962], [-4.028, 4.466, -11.968], [-11.963, 4.466, -11.965], [-18.002, 1.331, -10.083], [-2.003, 1.308, -10.018], [-13.99, 1.309, -10.017], [-6.019, 1.25, -9.997], [-9.973, 1.25, -9.994], [-0.006, 5.732, -10.008], [-15.989, 5.733, -10.009], [-3.979, 5.704, -9.96], [-12.017, 5.705, -9.957], [-7.997, 5.61, -10.021], [-18.005, 2.852, -8.03], [-14.02, 2.867, -8.011], [-1.98, 2.866, -8.012], [-9.999, 2.85, -8.007], [-5.999, 2.848, -8.008], [-16.015, 4.428, -8.005], [-19.995, 4.428, -8.004], [-12.001, 4.399, -7.978], [-3.998, 4.399, -7.98], [-7.998, 4.391, -7.988], [-16.008, 0.0, -6.003], [-18.009, 1.308, -6.003], [-12.006, 0.0, -6.003], [-14.007, 1.308, -6.003], [-8.004, 0.0, -6.003], [-10.005, 1.308, -6.003], [-4.002, 0.0, -6.003], [-6.003, 1.308, -6.003], [0.0, 0.0, -6.003], [-2.001, 1.308, -6.003], [-16.008, 4.406, -4.002], [-18.009, 2.857, -4.002], [-12.006, 4.406, -4.002], [-14.007, 2.857, -4.002], [-8.004, 4.406, -4.002], [-10.005, 2.857, -4.002], [-4.002, 4.406, -4.002], [-6.003, 2.857, -4.002], [0.0, 4.406, -4.002], [-2.001, 2.857, -4.002], [-16.008, 0.0, -2.001], [-18.009, 1.308, -2.001], [-12.006, 0.0, -2.001], [-14.007, 1.308, -2.001], [-8.004, 0.0, -2.001], [-10.005, 1.308, -2.001], [-4.002, 0.0, -2.001], [-6.003, 1.308, -2.001], [0.0, 0.0, -2.001], [-2.001, 1.308, -2.001], [-16.008, 4.406, 0.0], [-18.009, 2.857, 0.0], [-12.006, 4.406, 0.0], [-14.007, 2.857, 0.0], [-8.004, 4.406, 0.0], [-10.005, 2.857, 0.0], [-4.002, 4.406, 0.0], [-6.003, 2.857, 0.0], [0.0, 4.406, 0.0], [-2.001, 2.857, 0.0], [-16.008, 0.0, 2.001], [-18.009, 1.308, 2.001], [-12.006, 0.0, 2.001], [-14.007, 1.308, 2.001], [-8.004, 0.0, 2.001], [-10.005, 1.308, 2.001], [-4.002, 0.0, 2.001], [-6.003, 1.308, 2.001], [0.0, 0.0, 2.001], [-2.001, 1.308, 2.001], [-16.008, 4.406, 4.002], [-18.009, 2.857, 4.002], [-12.006, 4.406, 4.002], [-14.007, 2.857, 4.002], [-8.004, 4.406, 4.002], [-10.005, 2.857, 4.002], [-4.002, 4.406, 4.002], [-6.003, 2.857, 4.002], [0.0, 4.406, 4.002], [-2.001, 2.857, 4.002], [-16.008, 0.0, 6.003], [-18.009, 1.308, 6.003], [-12.006, 0.0, 6.003], [-14.007, 1.308, 6.003], [-8.004, 0.0, 6.003], [-10.005, 1.308, 6.003], [-4.002, 0.0, 6.003], [-6.003, 1.308, 6.003], [0.0, 0.0, 6.003], [-2.001, 1.308, 6.003], [-20.006, 4.399, 7.972], [-12.017, 4.399, 7.972], [-4.016, 4.401, 7.988], [-7.997, 4.401, 7.988], [-16.012, 4.41, 8.006], [-10.005, 2.86, 8.016], [-2.009, 2.86, 8.017], [-18.006, 2.85, 8.017], [-14.018, 2.85, 8.017], [-6.007, 2.833, 8.034], [-12.011, 5.7, 9.961], [-0.011, 5.7, 9.962], [-3.999, 5.695, 9.992], [-8.023, 5.695, 9.992], [-16.015, 5.71, 10.016], [-10.014, 1.27, 9.999], [-2.006, 1.27, 10.0], [-18.01, 1.288, 10.028], [-14.019, 1.288, 10.027], [-6.01, 1.286, 10.066], [-12.007, 4.4, 11.926], [-0.018, 4.398, 11.928], [-17.998, 2.914, 11.957], [-14.04, 2.918, 11.952], [-6.016, 2.944, 11.988], [-3.967, 4.434, 11.996], [-10.037, 2.82, 11.969], [-1.993, 2.821, 11.969], [-8.062, 4.437, 12.0], [-16.018, 4.546, 12.096], [-11.745, 5.37, 14.124], [-0.305, 5.367, 14.123], [-3.205, 5.34, 14.152], [-8.849, 5.339, 14.151], [-17.451, 5.286, 14.256], [-14.611, 5.288, 14.246], [-11.727, 2.438, 14.423], [-0.32, 2.435, 14.425], [-6.03, 5.279, 14.418], [-3.164, 2.41, 14.496], [-8.888, 2.409, 14.501], [-14.585, 2.371, 14.576], [-17.474, 2.37, 14.582], [-6.03, 2.374, 14.65], [-1.724, 0.846, 16.06], [-10.328, 0.848, 16.066], [-10.322, 4.0, 16.083], [-1.73, 3.999, 16.077], [-18.925, 3.979, 16.1], [-13.114, 0.845, 16.097], [-13.135, 3.982, 16.095], [-18.946, 0.843, 16.103], [-4.533, 3.952, 16.163], [-7.527, 3.954, 16.17], [-16.028, 3.949, 16.148], [-4.52, 0.863, 16.178], [-7.541, 0.863, 16.186], [-16.028, 0.848, 16.173], [-14.586, 5.268, 17.999], [-11.743, 5.277, 17.99], [-8.916, 5.273, 18.026], [-6.027, 5.269, 18.0], [-3.141, 5.271, 18.011], [-0.311, 5.273, 17.987], [-17.468, 5.266, 18.002], [-14.584, 2.412, 17.823], [-11.745, 2.423, 17.82], [-8.918, 2.419, 17.859], [-6.028, 2.411, 17.835], [-3.139, 2.417, 17.843], [-0.309, 2.42, 17.815], [-17.469, 2.411, 17.826], [-13.167, 3.771, 19.711], [-10.351, 3.77, 19.721], [-7.458, 3.77, 19.7], [-4.589, 3.767, 19.695], [-1.723, 3.763, 19.709], [-18.9, 3.764, 19.697], [-16.02, 3.767, 19.692], [-13.168, 1.067, 19.708], [-10.35, 1.07, 19.717], [-7.459, 1.062, 19.699], [-4.589, 1.06, 19.694], [-1.723, 1.067, 19.705], [-18.898, 1.066, 19.695], [-16.02, 1.064, 19.692], [-14.602, 5.278, 21.444], [-11.756, 5.279, 21.461], [-8.893, 5.276, 21.416], [-6.02, 5.271, 21.415], [-3.164, 5.269, 21.426], [-0.308, 5.271, 21.426], [-17.455, 5.274, 21.41], [-14.604, 2.421, 21.551], [-11.756, 2.422, 21.577], [-8.89, 2.42, 21.537], [-6.021, 2.415, 21.532], [-3.165, 2.412, 21.544], [-0.307, 2.414, 21.555], [-17.456, 2.418, 21.528], [-13.187, 3.918, 23.308], [-10.304, 3.92, 23.278], [-7.451, 3.918, 23.25], [-4.593, 3.912, 23.269], [-1.746, 3.913, 23.275], [-18.886, 3.919, 23.256], [-16.045, 3.919, 23.274], [-13.187, 0.932, 23.307], [-10.303, 0.928, 23.276], [-7.452, 0.916, 23.245], [-4.594, 0.905, 23.268], [-1.747, 0.904, 23.274], [-18.884, 0.914, 23.251], [-16.046, 0.928, 23.272], [-14.642, 5.287, 25.142], [-11.713, 5.287, 25.136], [-8.845, 5.283, 25.116], [-6.037, 5.265, 25.126], [-3.17, 5.256, 25.154], [-0.3, 5.265, 25.129], [-17.502, 5.283, 25.122], [-14.634, 2.428, 25.01], [-11.72, 2.428, 25.004], [-8.861, 2.424, 24.983], [-6.04, 2.406, 24.96], [-3.169, 2.402, 24.985], [-0.295, 2.407, 24.96], [-17.484, 2.424, 24.988]]}, "structure_relaxed_in_r2scan": {"lattice_angstrom": [[0.0, 5.714, 0.0], [-20.01, 0.0, 0.0], [-5.185, 2.754, 42.996]], "species": ["Cu", "Cu", "Cu", "Cu", "Cu", "Cu", "Cu", "Cu", "Cu", "Cu", "Cu", "Cu", "Cu", "Cu", "Au", "Au", "Au", "Au", "Au", "Au", "Au", "Au", "Au", "Au", "Au", "Au", "Au", "Au", "Au", "P", "P", "In", "In", "In", "In", "In", "P", "P", "P", "P", "P", "P", "P", "Ga", "Ga", "Ga", "Ga", "Ga", "In", "In", "In", "In", "In", "P", "P", "P", "P", "P", "Ga", "P", "Ga", "P", "Ga", "P", "Ga", "P", "Ga", "P", "P", "In", "P", "In", "P", "In", "P", "In", "P", "In", "Ga", "P", "Ga", "P", "Ga", "P", "Ga", "P", "Ga", "P", "P", "In", "P", "In", "P", "In", "P", "In", "P", "In", "Ga", "P", "Ga", "P", "Ga", "P", "Ga", "P", "Ga", "P", "P", "In", "P", "In", "P", "In", "P", "In", "P", "In", "Ga", "P", "Ga", "P", "Ga", "P", "Ga", "P", "Ga", "P", "P", "P", "P", "P", "P", "In", "In", "In", "In", "In", "Ga", "Ga", "Ga", "Ga", "Ga", "P", "P", "P", "P", "P", "P", "P", "In", "In", "In", "P", "In", "In", "P", "P", "Au", "Au", "Au", "Au", "Au", "Au", "Au", "Au", "Au", "Au", "Au", "Au", "Au", "Au", "Cu", "Cu", "Cu", "Cu", "Cu", "Cu", "Cu", "Cu", "Cu", "Cu", "Cu", "Cu", "Cu", "Cu", "Au", "Au", "Au", "Au", "Au", "Au", "Au", "Au", "Au", "Au", "Au", "Au", "Au", "Au", "Cu", "Cu", "Cu", "Cu", "Cu", "Cu", "Cu", "Cu", "Cu", "Cu", "Cu", "Cu", "Cu", "Cu", "Au", "Au", "Au", "Au", "Au", "Au", "Au", "Au", "Au", "Au", "Au", "Au", "Au", "Au", "Cu", "Cu", "Cu", "Cu", "Cu", "Cu", "Cu", "Cu", "Cu", "Cu", "Cu", "Cu", "Cu", "Cu", "Au", "Au", "Au", "Au", "Au", "Au", "Au", "Au", "Au", "Au", "Au", "Au", "Au", "Au"], "cartesian_positions_angstrom": [[-7.993, 1.04, -16.255], [-7.991, 4.031, -16.238], [-16.466, 0.952, -16.209], [-19.534, 0.949, -16.206], [-16.471, 4.022, -16.186], [-19.526, 4.024, -16.184], [-10.967, 4.04, -16.139], [-5.015, 4.04, -16.148], [-5.016, 1.021, -16.17], [-10.971, 1.022, -16.158], [-13.717, 4.081, -16.089], [-2.264, 4.082, -16.093], [-2.275, 0.92, -16.079], [-13.71, 0.923, -16.078], [-18.001, 2.443, -14.683], [-9.424, 2.521, -14.587], [-6.561, 2.519, -14.596], [-0.841, 2.468, -14.493], [-15.152, 2.468, -14.497], [-17.997, 5.342, -14.51], [-6.555, 5.419, -14.489], [-9.426, 5.421, -14.485], [-12.32, 2.5, -14.4], [-3.671, 2.498, -14.41], [-15.193, 5.394, -14.157], [-0.798, 5.392, -14.16], [-3.72, 5.426, -14.151], [-12.272, 5.426, -14.151], [-7.998, 4.534, -12.251], [-15.923, 4.503, -11.985], [-0.07, 4.505, -11.985], [-2.037, 2.872, -12.01], [-18.003, 3.028, -12.046], [-13.954, 2.875, -12.004], [-5.883, 2.792, -12.026], [-10.116, 2.787, -12.024], [-4.014, 4.49, -11.921], [-11.977, 4.492, -11.916], [-18.005, 1.353, -10.101], [-2.013, 1.327, -10.012], [-13.989, 1.328, -10.01], [-6.027, 1.275, -10.018], [-9.976, 1.276, -10.014], [-0.008, 5.756, -9.997], [-15.994, 5.756, -9.997], [-3.99, 5.734, -9.935], [-12.013, 5.735, -9.931], [-8.002, 5.625, -10.017], [-18.007, 2.853, -8.04], [-14.02, 2.88, -8.009], [-1.984, 2.88, -8.011], [-9.994, 2.85, -8.015], [-6.009, 2.849, -8.016], [-16.019, 4.431, -8.004], [-19.995, 4.43, -8.004], [-11.997, 4.399, -7.973], [-4.007, 4.4, -7.975], [-8.001, 4.4, -7.985], [-16.008, 0.0, -6.003], [-18.009, 1.308, -6.003], [-12.006, 0.0, -6.003], [-14.007, 1.308, -6.003], [-8.004, 0.0, -6.003], [-10.005, 1.308, -6.003], [-4.002, 0.0, -6.003], [-6.003, 1.308, -6.003], [0.0, 0.0, -6.003], [-2.001, 1.308, -6.003], [-16.008, 4.406, -4.002], [-18.009, 2.857, -4.002], [-12.006, 4.406, -4.002], [-14.007, 2.857, -4.002], [-8.004, 4.406, -4.002], [-10.005, 2.857, -4.002], [-4.002, 4.406, -4.002], [-6.003, 2.857, -4.002], [0.0, 4.406, -4.002], [-2.001, 2.857, -4.002], [-16.008, 0.0, -2.001], [-18.009, 1.308, -2.001], [-12.006, 0.0, -2.001], [-14.007, 1.308, -2.001], [-8.004, 0.0, -2.001], [-10.005, 1.308, -2.001], [-4.002, 0.0, -2.001], [-6.003, 1.308, -2.001], [0.0, 0.0, -2.001], [-2.001, 1.308, -2.001], [-16.008, 4.406, 0.0], [-18.009, 2.857, 0.0], [-12.006, 4.406, 0.0], [-14.007, 2.857, 0.0], [-8.004, 4.406, 0.0], [-10.005, 2.857, 0.0], [-4.002, 4.406, 0.0], [-6.003, 2.857, 0.0], [0.0, 4.406, 0.0], [-2.001, 2.857, 0.0], [-16.008, 0.0, 2.001], [-18.009, 1.308, 2.001], [-12.006, 0.0, 2.001], [-14.007, 1.308, 2.001], [-8.004, 0.0, 2.001], [-10.005, 1.308, 2.001], [-4.002, 0.0, 2.001], [-6.003, 1.308, 2.001], [0.0, 0.0, 2.001], [-2.001, 1.308, 2.001], [-16.008, 4.406, 4.002], [-18.009, 2.857, 4.002], [-12.006, 4.406, 4.002], [-14.007, 2.857, 4.002], [-8.004, 4.406, 4.002], [-10.005, 2.857, 4.002], [-4.002, 4.406, 4.002], [-6.003, 2.857, 4.002], [0.0, 4.406, 4.002], [-2.001, 2.857, 4.002], [-16.008, 0.0, 6.003], [-18.009, 1.308, 6.003], [-12.006, 0.0, 6.003], [-14.007, 1.308, 6.003], [-8.004, 0.0, 6.003], [-10.005, 1.308, 6.003], [-4.002, 0.0, 6.003], [-6.003, 1.308, 6.003], [0.0, 0.0, 6.003], [-2.001, 1.308, 6.003], [-20.003, 4.408, 7.981], [-12.017, 4.408, 7.979], [-4.018, 4.412, 7.991], [-7.995, 4.414, 7.996], [-16.012, 4.422, 8.012], [-10.003, 2.876, 8.012], [-2.007, 2.876, 8.013], [-18.003, 2.859, 8.021], [-14.02, 2.862, 8.018], [-6.007, 2.843, 8.038], [-12.01, 5.733, 9.953], [-0.006, 5.729, 9.96], [-3.999, 5.73, 9.979], [-8.014, 5.729, 9.989], [-16.011, 5.735, 10.016], [-10.013, 1.297, 9.997], [-2.001, 1.296, 9.993], [-18.009, 1.317, 10.042], [-14.016, 1.32, 10.037], [-6.008, 1.324, 10.084], [-12.0, 4.429, 11.906], [-0.026, 4.415, 11.912], [-17.989, 2.941, 11.988], [-14.035, 2.941, 11.984], [-6.002, 2.992, 12.022], [-3.946, 4.468, 11.956], [-10.036, 2.839, 11.984], [-1.996, 2.821, 11.992], [-8.069, 4.467, 11.978], [-16.014, 4.585, 12.084], [-11.751, 5.33, 14.132], [-0.3, 5.327, 14.127], [-3.212, 5.295, 14.147], [-8.847, 5.295, 14.157], [-17.452, 5.243, 14.282], [-14.617, 5.245, 14.275], [-11.737, 2.4, 14.388], [-0.314, 2.395, 14.392], [-6.031, 5.234, 14.488], [-3.161, 2.369, 14.474], [-8.891, 2.371, 14.479], [-14.589, 2.333, 14.567], [-17.473, 2.333, 14.582], [-6.024, 2.34, 14.653], [-1.724, 0.82, 16.055], [-10.334, 0.829, 16.063], [-10.331, 3.973, 16.066], [-1.735, 3.975, 16.06], [-18.944, 3.949, 16.088], [-13.109, 0.827, 16.095], [-13.124, 3.952, 16.084], [-18.956, 0.826, 16.102], [-4.496, 3.918, 16.157], [-7.557, 3.914, 16.165], [-16.028, 3.915, 16.145], [-4.494, 0.846, 16.179], [-7.559, 0.856, 16.188], [-16.027, 0.832, 16.177], [-14.584, 5.247, 17.976], [-11.743, 5.259, 17.983], [-8.917, 5.254, 18.021], [-6.028, 5.247, 17.965], [-3.138, 5.253, 18.015], [-0.315, 5.254, 17.983], [-17.475, 5.246, 17.978], [-14.588, 2.393, 17.834], [-11.75, 2.403, 17.815], [-8.918, 2.401, 17.873], [-6.023, 2.394, 17.836], [-3.141, 2.396, 17.858], [-0.315, 2.4, 17.807], [-17.469, 2.392, 17.839], [-13.163, 3.756, 19.701], [-10.358, 3.75, 19.711], [-7.449, 3.759, 19.69], [-4.594, 3.759, 19.688], [-1.719, 3.743, 19.703], [-18.907, 3.749, 19.686], [-16.021, 3.766, 19.68], [-13.17, 1.054, 19.697], [-10.351, 1.061, 19.709], [-7.445, 1.044, 19.691], [-4.605, 1.039, 19.69], [-1.716, 1.057, 19.701], [-18.903, 1.051, 19.686], [-16.025, 1.037, 19.68], [-14.601, 5.269, 21.44], [-11.756, 5.271, 21.454], [-8.893, 5.264, 21.405], [-6.021, 5.258, 21.43], [-3.164, 5.259, 21.423], [-0.312, 5.26, 21.432], [-17.462, 5.263, 21.402], [-14.61, 2.411, 21.529], [-11.756, 2.41, 21.56], [-8.888, 2.408, 21.52], [-6.022, 2.406, 21.524], [-3.169, 2.398, 21.527], [-0.308, 2.403, 21.541], [-17.459, 2.407, 21.514], [-13.187, 3.909, 23.292], [-10.297, 3.915, 23.261], [-7.464, 3.913, 23.247], [-4.583, 3.899, 23.267], [-1.755, 3.896, 23.267], [-18.883, 3.91, 23.25], [-16.048, 3.918, 23.26], [-13.191, 0.928, 23.296], [-10.291, 0.914, 23.267], [-7.462, 0.902, 23.239], [-4.59, 0.898, 23.268], [-1.752, 0.901, 23.271], [-18.881, 0.903, 23.246], [-16.054, 0.912, 23.261], [-14.646, 5.281, 25.124], [-11.715, 5.281, 25.109], [-8.846, 5.276, 25.114], [-6.042, 5.255, 25.103], [-3.174, 5.249, 25.133], [-0.299, 5.256, 25.097], [-17.501, 5.276, 25.12], [-14.642, 2.422, 24.985], [-11.718, 2.421, 24.98], [-8.865, 2.415, 24.974], [-6.048, 2.397, 24.942], [-3.174, 2.39, 25.004], [-0.293, 2.397, 24.948], [-17.482, 2.415, 24.977]]}}, {"contact_face": "(001)", "contact_strains_percent": [4.0, -1.0], "area_angstrom2": 68.6, "formula": "Au32Cu27Ga19In22P39", "electron_barrier_eV": 1.14, "hole_barrier_eV": 0.59, "interface_energy_J_per_m2": 0.69, "k_mesh": [6, 2, 1], "largest_force_eV_per_angstrom": 0.036, "relaxation_settled": true, "thickest_mixed_layer_angstrom": 1.2, "contact_atoms": 59, "contact_atoms_over_3.6_angstrom_from_the_semiconductors": 35, "structure_from_the_learned_potential": {"lattice_angstrom": [[0.0, 5.714, 0.0], [-12.006, 0.0, 0.0], [-2.277, -0.078, 39.818]], "species": ["Cu", "Cu", "Cu", "Cu", "Cu", "Cu", "Cu", "Cu", "Au", "Au", "Au", "Au", "Au", "Au", "Au", "In", "Ga", "Au", "In", "In", "In", "P", "P", "P", "P", "P", "Ga", "P", "Ga", "Ga", "In", "In", "In", "P", "P", "P", "Ga", "P", "Ga", "P", "Ga", "P", "P", "In", "P", "In", "P", "In", "Ga", "P", "Ga", "P", "Ga", "P", "P", "In", "P", "In", "P", "In", "Ga", "P", "Ga", "P", "Ga", "P", "P", "In", "P", "In", "P", "In", "Ga", "P", "Ga", "P", "Ga", "P", "P", "P", "P", "In", "In", "In", "Ga", "Ga", "Ga", "P", "P", "P", "P", "P", "P", "In", "In", "In", "Cu", "Cu", "Cu", "Au", "Au", "Au", "Au", "Au", "Au", "Au", "Au", "Cu", "Cu", "Cu", "Cu", "Cu", "Cu", "Cu", "Cu", "Au", "Au", "Au", "Au", "Au", "Au", "Au", "Au", "Cu", "Cu", "Cu", "Cu", "Cu", "Cu", "Cu", "Cu", "Au", "Au", "Au", "Au", "Au", "Au", "Au", "Au"], "cartesian_positions_angstrom": [[-3.826, 3.184, -16.626], [-6.883, 3.26, -16.618], [-3.838, 0.572, -16.61], [-9.631, 3.36, -16.593], [-0.554, 3.234, -16.571], [-9.609, 0.501, -16.574], [-0.559, 0.563, -16.551], [-6.888, 0.542, -16.582], [-2.244, 4.704, -15.242], [-5.368, 4.685, -15.126], [-11.046, 4.767, -14.949], [-11.046, 1.95, -14.786], [-2.238, 1.983, -14.839], [-8.245, 2.03, -14.746], [-5.396, 1.864, -14.681], [-8.174, 4.959, -14.464], [-3.75, 0.266, -13.526], [-0.791, 0.391, -13.213], [-10.021, 2.722, -12.268], [-5.963, 2.812, -12.18], [-1.942, 2.795, -12.075], [-8.015, 4.292, -11.977], [-11.977, 4.361, -11.855], [-3.955, 4.386, -11.824], [-10.009, 1.301, -10.111], [-5.988, 1.293, -10.096], [-8.01, 5.707, -10.045], [-1.994, 1.289, -9.986], [-11.987, 5.682, -9.904], [-3.987, 5.71, -9.879], [-9.979, 2.83, -8.061], [-6.028, 2.832, -8.053], [-1.995, 2.865, -8.006], [-8.002, 4.421, -8.022], [-4.019, 4.378, -7.942], [-11.982, 4.378, -7.938], [-8.004, 0.0, -6.003], [-10.005, 1.308, -6.003], [-4.002, 0.0, -6.003], [-6.003, 1.308, -6.003], [0.0, 0.0, -6.003], [-2.001, 1.308, -6.003], [-8.004, 4.406, -4.002], [-10.005, 2.857, -4.002], [-4.002, 4.406, -4.002], [-6.003, 2.857, -4.002], [0.0, 4.406, -4.002], [-2.001, 2.857, -4.002], [-8.004, 0.0, -2.001], [-10.005, 1.308, -2.001], [-4.002, 0.0, -2.001], [-6.003, 1.308, -2.001], [0.0, 0.0, -2.001], [-2.001, 1.308, -2.001], [-8.004, 4.406, 0.0], [-10.005, 2.857, 0.0], [-4.002, 4.406, 0.0], [-6.003, 2.857, 0.0], [0.0, 4.406, 0.0], [-2.001, 2.857, 0.0], [-8.004, 0.0, 2.001], [-10.005, 1.308, 2.001], [-4.002, 0.0, 2.001], [-6.003, 1.308, 2.001], [0.0, 0.0, 2.001], [-2.001, 1.308, 2.001], [-8.004, 4.406, 4.002], [-10.005, 2.857, 4.002], [-4.002, 4.406, 4.002], [-6.003, 2.857, 4.002], [0.0, 4.406, 4.002], [-2.001, 2.857, 4.002], [-8.004, 0.0, 6.003], [-10.005, 1.308, 6.003], [-4.002, 0.0, 6.003], [-6.003, 1.308, 6.003], [0.0, 0.0, 6.003], [-2.001, 1.308, 6.003], [-0.004, 4.375, 7.939], [-4.026, 4.402, 7.982], [-7.991, 4.404, 7.984], [-2.021, 2.851, 8.03], [-9.994, 2.85, 8.029], [-6.01, 2.832, 8.056], [-0.004, 5.656, 9.919], [-4.039, 5.71, 9.973], [-7.989, 5.704, 9.982], [-2.007, 1.254, 10.011], [-10.014, 1.26, 10.013], [-6.014, 1.337, 10.125], [-0.005, 4.362, 11.888], [-3.958, 4.399, 11.954], [-8.072, 4.401, 11.97], [-1.991, 2.782, 12.063], [-10.035, 2.77, 12.08], [-6.018, 2.836, 12.249], [-9.15, 0.327, 13.118], [-2.853, 0.329, 13.074], [0.001, 0.323, 13.322], [-4.58, 1.822, 14.545], [-7.421, 1.821, 14.578], [-10.434, 1.869, 14.716], [-1.586, 1.869, 14.69], [-7.443, 4.674, 14.593], [-4.558, 4.678, 14.562], [-10.466, 4.643, 14.958], [-1.557, 4.644, 14.933], [-5.979, 3.282, 16.349], [-3.191, 3.216, 16.387], [-0.027, 3.154, 16.447], [-8.823, 3.218, 16.408], [-5.978, 0.356, 16.359], [-3.178, 0.425, 16.372], [-0.028, 0.481, 16.421], [-8.836, 0.422, 16.392], [-7.429, 4.675, 18.156], [-4.531, 4.674, 18.183], [-1.583, 4.676, 18.044], [-10.467, 4.676, 18.024], [-7.413, 1.816, 18.151], [-4.555, 1.816, 18.175], [-1.614, 1.818, 18.074], [-10.432, 1.818, 18.054], [-5.983, 3.254, 19.939], [-3.002, 3.257, 19.856], [-0.022, 3.266, 19.675], [-9.0, 3.266, 19.761], [-5.983, 0.373, 19.941], [-3.002, 0.376, 19.852], [-0.02, 0.377, 19.668], [-9.001, 0.371, 19.757], [-7.575, 4.67, 21.551], [-4.451, 4.67, 21.617], [-1.443, 4.684, 21.506], [-10.531, 4.687, 21.429], [-7.6, 1.808, 21.492], [-4.444, 1.807, 21.59], [-1.417, 1.819, 21.461], [-10.552, 1.825, 21.394]]}, "structure_relaxed_in_r2scan": {"lattice_angstrom": [[0.0, 5.714, 0.0], [-12.006, 0.0, 0.0], [-2.266, -0.057, 39.781]], "species": ["Cu", "Cu", "Cu", "Cu", "Cu", "Cu", "Cu", "Cu", "Au", "Au", "Au", "Au", "Au", "Au", "Au", "In", "Ga", "Au", "In", "In", "In", "P", "P", "P", "P", "P", "Ga", "P", "Ga", "Ga", "In", "In", "In", "P", "P", "P", "Ga", "P", "Ga", "P", "Ga", "P", "P", "In", "P", "In", "P", "In", "Ga", "P", "Ga", "P", "Ga", "P", "P", "In", "P", "In", "P", "In", "Ga", "P", "Ga", "P", "Ga", "P", "P", "In", "P", "In", "P", "In", "Ga", "P", "Ga", "P", "Ga", "P", "P", "P", "P", "In", "In", "In", "Ga", "Ga", "Ga", "P", "P", "P", "P", "P", "P", "In", "In", "In", "Cu", "Cu", "Cu", "Au", "Au", "Au", "Au", "Au", "Au", "Au", "Au", "Cu", "Cu", "Cu", "Cu", "Cu", "Cu", "Cu", "Cu", "Au", "Au", "Au", "Au", "Au", "Au", "Au", "Au", "Cu", "Cu", "Cu", "Cu", "Cu", "Cu", "Cu", "Cu", "Au", "Au", "Au", "Au", "Au", "Au", "Au", "Au"], "cartesian_positions_angstrom": [[-3.821, 3.174, -16.628], [-6.903, 3.255, -16.639], [-3.835, 0.545, -16.588], [-9.632, 3.356, -16.619], [-0.559, 3.225, -16.559], [-9.612, 0.473, -16.585], [-0.564, 0.531, -16.54], [-6.899, 0.506, -16.596], [-2.238, 4.679, -15.198], [-5.39, 4.654, -15.103], [-11.022, 4.748, -14.953], [-11.029, 1.936, -14.802], [-2.236, 1.938, -14.858], [-8.255, 2.034, -14.748], [-5.434, 1.852, -14.716], [-8.168, 4.964, -14.438], [-3.791, 0.264, -13.552], [-0.724, 0.384, -13.215], [-10.027, 2.738, -12.269], [-5.944, 2.827, -12.189], [-1.957, 2.782, -12.116], [-8.01, 4.291, -11.948], [-11.993, 4.343, -11.823], [-3.945, 4.399, -11.814], [-10.012, 1.295, -10.117], [-5.995, 1.295, -10.103], [-8.01, 5.701, -10.023], [-1.998, 1.3, -9.996], [-11.994, 5.689, -9.899], [-3.992, 5.712, -9.875], [-9.982, 2.826, -8.065], [-6.028, 2.828, -8.057], [-1.997, 2.863, -8.009], [-8.005, 4.412, -8.012], [-4.02, 4.376, -7.942], [-11.984, 4.379, -7.941], [-8.004, 0.0, -6.003], [-10.005, 1.308, -6.003], [-4.002, 0.0, -6.003], [-6.003, 1.308, -6.003], [0.0, 0.0, -6.003], [-2.001, 1.308, -6.003], [-8.004, 4.406, -4.002], [-10.005, 2.857, -4.002], [-4.002, 4.406, -4.002], [-6.003, 2.857, -4.002], [0.0, 4.406, -4.002], [-2.001, 2.857, -4.002], [-8.004, 0.0, -2.001], [-10.005, 1.308, -2.001], [-4.002, 0.0, -2.001], [-6.003, 1.308, -2.001], [0.0, 0.0, -2.001], [-2.001, 1.308, -2.001], [-8.004, 4.406, 0.0], [-10.005, 2.857, 0.0], [-4.002, 4.406, 0.0], [-6.003, 2.857, 0.0], [0.0, 4.406, 0.0], [-2.001, 2.857, 0.0], [-8.004, 0.0, 2.001], [-10.005, 1.308, 2.001], [-4.002, 0.0, 2.001], [-6.003, 1.308, 2.001], [0.0, 0.0, 2.001], [-2.001, 1.308, 2.001], [-8.004, 4.406, 4.002], [-10.005, 2.857, 4.002], [-4.002, 4.406, 4.002], [-6.003, 2.857, 4.002], [0.0, 4.406, 4.002], [-2.001, 2.857, 4.002], [-8.004, 0.0, 6.003], [-10.005, 1.308, 6.003], [-4.002, 0.0, 6.003], [-6.003, 1.308, 6.003], [0.0, 0.0, 6.003], [-2.001, 1.308, 6.003], [-0.004, 4.373, 7.943], [-4.023, 4.401, 7.99], [-7.996, 4.403, 7.991], [-2.022, 2.851, 8.027], [-9.995, 2.848, 8.03], [-6.01, 2.834, 8.051], [-0.008, 5.664, 9.914], [-4.039, 5.713, 9.978], [-7.993, 5.709, 9.983], [-2.007, 1.266, 10.014], [-10.019, 1.271, 10.024], [-6.016, 1.335, 10.121], [-0.012, 4.369, 11.87], [-3.972, 4.392, 11.953], [-8.066, 4.397, 11.964], [-1.997, 2.784, 12.093], [-10.036, 2.78, 12.117], [-6.022, 2.821, 12.259], [-9.121, 0.336, 13.134], [-2.885, 0.342, 13.085], [0.01, 0.31, 13.344], [-4.588, 1.825, 14.55], [-7.414, 1.825, 14.572], [-10.433, 1.846, 14.757], [-1.588, 1.846, 14.725], [-7.432, 4.677, 14.595], [-4.565, 4.682, 14.56], [-10.438, 4.628, 14.932], [-1.584, 4.63, 14.9], [-5.973, 3.288, 16.351], [-3.203, 3.21, 16.386], [-0.024, 3.168, 16.447], [-8.808, 3.21, 16.41], [-5.977, 0.354, 16.35], [-3.188, 0.419, 16.371], [-0.026, 0.454, 16.406], [-8.826, 0.417, 16.39], [-7.425, 4.675, 18.142], [-4.53, 4.673, 18.172], [-1.586, 4.67, 18.02], [-10.461, 4.671, 18.018], [-7.41, 1.812, 18.145], [-4.549, 1.814, 18.164], [-1.602, 1.81, 18.068], [-10.452, 1.81, 18.06], [-5.975, 3.239, 19.92], [-3.004, 3.253, 19.841], [-0.029, 3.275, 19.665], [-8.987, 3.257, 19.748], [-5.97, 0.383, 19.928], [-3.008, 0.376, 19.83], [-0.033, 0.362, 19.664], [-8.986, 0.378, 19.738], [-7.557, 4.671, 21.532], [-4.454, 4.67, 21.603], [-1.462, 4.685, 21.488], [-10.522, 4.69, 21.382], [-7.586, 1.805, 21.482], [-4.432, 1.803, 21.58], [-1.422, 1.818, 21.444], [-10.551, 1.822, 21.359]]}}, {"contact_face": "(100)", "contact_strains_percent": [3.5, -2.4], "area_angstrom2": 91.5, "formula": "Au47Cu36Ga25In28P51", "electron_barrier_eV": 1.09, "hole_barrier_eV": 0.65, "interface_energy_J_per_m2": 0.75, "rough_electron_barriers_at_the_semiconductors_upper_and_lower_faces_from_the_field_in_its_middle_eV": [1.18, 1.0], "k_mesh": [4, 2, 1], "largest_force_eV_per_angstrom": 0.042, "relaxation_settled": true, "thickest_mixed_layer_angstrom": 0.1, "contact_atoms": 83, "contact_atoms_over_3.6_angstrom_from_the_semiconductors": 59, "structure_from_the_learned_potential": {"lattice_angstrom": [[4.002, 5.714, 0.0], [-12.006, 5.714, 0.0], [-4.878, 0.121, 40.219]], "species": ["Au", "Au", "Au", "Au", "Au", "Au", "Au", "Au", "Au", "Cu", "Cu", "Cu", "Cu", "Cu", "Cu", "Cu", "Cu", "Cu", "Au", "Au", "Au", "Au", "Au", "Au", "Au", "Au", "Au", "In", "Au", "P", "P", "In", "In", "In", "P", "P", "P", "P", "P", "Ga", "Ga", "Ga", "Ga", "In", "In", "In", "In", "P", "P", "P", "P", "Ga", "P", "Ga", "P", "Ga", "P", "Ga", "P", "P", "In", "P", "In", "P", "In", "P", "In", "Ga", "P", "Ga", "P", "Ga", "P", "Ga", "P", "P", "In", "P", "In", "P", "In", "P", "In", "Ga", "P", "Ga", "P", "Ga", "P", "Ga", "P", "P", "In", "P", "In", "P", "In", "P", "In", "Ga", "P", "Ga", "P", "Ga", "P", "Ga", "P", "P", "P", "P", "P", "In", "In", "In", "In", "Ga", "Ga", "Ga", "Ga", "P", "P", "P", "P", "P", "P", "P", "In", "In", "P", "In", "In", "Au", "Ga", "Au", "Au", "Au", "Au", "Au", "Au", "Au", "Au", "Au", "Cu", "Cu", "Cu", "Cu", "Cu", "Cu", "Cu", "Cu", "Cu", "Au", "Au", "Au", "Au", "Au", "Au", "Au", "Au", "Au", "Cu", "Cu", "Cu", "Cu", "Cu", "Cu", "Cu", "Cu", "Cu", "Au", "Au", "Au", "Au", "Au", "Au", "Au", "Au", "Au", "Cu", "Cu", "Cu", "Cu", "Cu", "Cu", "Cu", "Cu", "Cu"], "cartesian_positions_angstrom": [[-5.726, 7.808, -17.125], [-3.06, 9.124, -17.098], [1.0, 7.295, -17.001], [-1.585, 5.954, -16.98], [-0.234, 2.816, -16.975], [-4.251, 4.696, -16.992], [-7.006, 11.097, -16.995], [-8.334, 6.553, -16.992], [2.352, 4.096, -16.955], [-3.621, 6.954, -15.742], [-6.352, 5.484, -15.692], [3.012, 6.362, -15.658], [-5.146, 9.994, -15.63], [-0.957, 8.335, -15.566], [-7.691, 8.794, -15.539], [-2.25, 3.748, -15.476], [0.249, 4.999, -15.434], [-10.137, 7.576, -15.443], [-5.743, 7.601, -14.331], [-3.131, 9.057, -14.257], [-4.223, 4.967, -14.162], [-0.246, 2.626, -14.087], [1.041, 7.18, -14.087], [2.374, 4.353, -14.103], [-1.671, 6.373, -14.033], [-11.043, 5.51, -14.002], [-8.263, 6.245, -13.947], [-9.942, 7.916, -12.404], [0.111, 4.854, -12.356], [-7.956, 4.549, -12.091], [-8.13, 10.058, -12.028], [-1.854, 8.469, -11.963], [-5.983, 8.711, -11.946], [-1.84, 2.94, -11.913], [-3.915, 4.371, -11.876], [-10.03, 6.938, -10.066], [-5.98, 7.06, -10.016], [-1.974, 1.307, -9.988], [-2.012, 7.002, -9.95], [0.001, 5.712, -10.033], [-8.058, 11.357, -10.009], [-7.946, 5.721, -9.999], [-4.016, 5.73, -9.955], [-10.018, 8.542, -8.062], [-1.98, 2.871, -7.995], [-5.996, 8.582, -7.996], [-1.995, 8.592, -7.984], [0.02, 4.422, -8.019], [-7.996, 4.422, -7.999], [-8.017, 10.095, -7.992], [-3.992, 4.41, -7.977], [-8.004, 5.714, -6.003], [-6.003, 7.021, -6.003], [-4.002, 5.714, -6.003], [-2.001, 7.021, -6.003], [4.002, 5.714, -6.003], [-10.005, 7.021, -6.003], [0.0, 5.714, -6.003], [-2.001, 1.308, -6.003], [-8.004, 4.406, -4.002], [-6.003, 8.57, -4.002], [-4.002, 4.406, -4.002], [-6.003, 2.857, -4.002], [-8.004, 10.119, -4.002], [2.001, 2.857, -4.002], [0.0, 4.406, -4.002], [-2.001, 2.857, -4.002], [-8.004, 5.714, -2.001], [-6.003, 7.021, -2.001], [-4.002, 5.714, -2.001], [-2.001, 7.021, -2.001], [4.002, 5.714, -2.001], [-10.005, 7.021, -2.001], [0.0, 5.714, -2.001], [-2.001, 1.308, -2.001], [-8.004, 4.406, 0.0], [-6.003, 8.57, 0.0], [-4.002, 4.406, 0.0], [-6.003, 2.857, 0.0], [-8.004, 10.119, 0.0], [2.001, 2.857, 0.0], [0.0, 4.406, 0.0], [-2.001, 2.857, 0.0], [-8.004, 5.714, 2.001], [-6.003, 7.021, 2.001], [-4.002, 5.714, 2.001], [-2.001, 7.021, 2.001], [4.002, 5.714, 2.001], [-10.005, 7.021, 2.001], [0.0, 5.714, 2.001], [-2.001, 1.308, 2.001], [-8.004, 4.406, 4.002], [-6.003, 8.57, 4.002], [-4.002, 4.406, 4.002], [-6.003, 2.857, 4.002], [-8.004, 10.119, 4.002], [2.001, 2.857, 4.002], [0.0, 4.406, 4.002], [-2.001, 2.857, 4.002], [-8.004, 5.714, 6.003], [-6.003, 7.021, 6.003], [-4.002, 5.714, 6.003], [-2.001, 7.021, 6.003], [4.002, 5.714, 6.003], [-10.005, 7.021, 6.003], [0.0, 5.714, 6.003], [-2.001, 1.308, 6.003], [-4.01, 4.348, 7.929], [-7.997, 10.105, 7.935], [-8.023, 4.388, 7.977], [-0.001, 4.438, 8.039], [-10.019, 8.584, 8.017], [-1.983, 2.844, 8.045], [-2.024, 8.536, 8.046], [-6.007, 8.538, 8.051], [-7.983, 11.457, 9.861], [-4.018, 5.615, 9.912], [-8.059, 5.679, 9.971], [-0.005, 5.716, 10.089], [-6.005, 6.932, 10.023], [-10.015, 7.061, 10.047], [-2.052, 6.955, 10.051], [-1.979, 1.305, 10.082], [-7.889, 9.966, 11.67], [-4.01, 4.204, 11.816], [-8.103, 4.398, 11.97], [-2.132, 8.503, 12.045], [-10.037, 8.668, 12.056], [-0.003, 4.54, 12.172], [-1.881, 2.78, 12.177], [-5.975, 8.249, 12.234], [-4.8, 5.725, 13.47], [-7.585, 11.274, 13.54], [-7.633, 6.14, 13.593], [0.097, 5.613, 14.376], [-1.416, 1.302, 14.475], [-3.539, 7.869, 14.53], [-10.565, 7.707, 14.543], [-8.041, 8.836, 14.601], [-4.97, 2.967, 14.582], [-2.458, 4.259, 14.613], [-5.475, 10.021, 14.674], [-5.975, 7.319, 15.281], [-6.965, 4.427, 15.71], [2.131, 4.485, 15.902], [-0.452, 3.314, 15.973], [-1.844, 6.53, 16.003], [-8.566, 6.688, 16.031], [-7.315, 11.265, 16.061], [-4.455, 5.359, 16.061], [-3.221, 2.01, 16.145], [-3.919, 7.608, 17.352], [0.166, 5.483, 17.351], [-10.549, 7.915, 17.382], [-7.869, 9.043, 17.429], [-1.184, 1.003, 17.408], [-9.177, 4.594, 17.446], [-5.238, 3.113, 17.438], [-2.486, 4.261, 17.445], [-6.499, 6.164, 17.54], [-8.598, 6.904, 18.895], [2.126, 4.471, 18.797], [-4.452, 5.27, 18.881], [-5.887, 8.284, 18.994], [-11.194, 5.655, 18.816], [-0.516, 3.254, 18.844], [-1.868, 6.534, 18.783], [-7.163, 3.933, 18.965], [-3.199, 2.018, 18.843], [-9.204, 4.767, 20.363], [-10.583, 7.952, 20.257], [-5.137, 2.97, 20.337], [-6.499, 6.086, 20.383], [-7.94, 9.222, 20.296], [-1.198, 0.989, 20.286], [-2.497, 4.249, 20.314], [-3.817, 7.42, 20.326], [0.125, 5.51, 20.261], [-8.545, 7.0, 21.724], [2.056, 4.495, 21.715], [-4.466, 5.182, 21.783], [-5.888, 8.316, 21.781], [-11.219, 5.712, 21.721], [-0.566, 3.256, 21.753], [-1.85, 6.458, 21.763], [-7.131, 3.875, 21.81], [-3.143, 1.995, 21.76]]}, "structure_relaxed_in_r2scan": {"lattice_angstrom": [[4.002, 5.714, 0.0], [-12.006, 5.714, 0.0], [-4.871, 0.115, 40.161]], "species": ["Au", "Au", "Au", "Au", "Au", "Au", "Au", "Au", "Au", "Cu", "Cu", "Cu", "Cu", "Cu", "Cu", "Cu", "Cu", "Cu", "Au", "Au", "Au", "Au", "Au", "Au", "Au", "Au", "Au", "In", "Au", "P", "P", "In", "In", "In", "P", "P", "P", "P", "P", "Ga", "Ga", "Ga", "Ga", "In", "In", "In", "In", "P", "P", "P", "P", "Ga", "P", "Ga", "P", "Ga", "P", "Ga", "P", "P", "In", "P", "In", "P", "In", "P", "In", "Ga", "P", "Ga", "P", "Ga", "P", "Ga", "P", "P", "In", "P", "In", "P", "In", "P", "In", "Ga", "P", "Ga", "P", "Ga", "P", "Ga", "P", "P", "In", "P", "In", "P", "In", "P", "In", "Ga", "P", "Ga", "P", "Ga", "P", "Ga", "P", "P", "P", "P", "P", "In", "In", "In", "In", "Ga", "Ga", "Ga", "Ga", "P", "P", "P", "P", "P", "P", "P", "In", "In", "P", "In", "In", "Au", "Ga", "Au", "Au", "Au", "Au", "Au", "Au", "Au", "Au", "Au", "Cu", "Cu", "Cu", "Cu", "Cu", "Cu", "Cu", "Cu", "Cu", "Au", "Au", "Au", "Au", "Au", "Au", "Au", "Au", "Au", "Cu", "Cu", "Cu", "Cu", "Cu", "Cu", "Cu", "Cu", "Cu", "Au", "Au", "Au", "Au", "Au", "Au", "Au", "Au", "Au", "Cu", "Cu", "Cu", "Cu", "Cu", "Cu", "Cu", "Cu", "Cu"], "cartesian_positions_angstrom": [[-5.744, 7.792, -17.094], [-3.102, 9.128, -17.063], [0.972, 7.317, -16.984], [-1.581, 5.937, -16.963], [-0.216, 2.802, -16.957], [-4.24, 4.687, -16.979], [-7.011, 11.139, -16.972], [-8.334, 6.541, -16.959], [2.354, 4.107, -16.939], [-3.628, 6.944, -15.752], [-6.343, 5.444, -15.668], [2.977, 6.355, -15.66], [-5.19, 9.981, -15.598], [-0.973, 8.371, -15.551], [-7.682, 8.822, -15.521], [-2.238, 3.746, -15.483], [0.236, 4.99, -15.423], [-10.086, 7.614, -15.397], [-5.756, 7.564, -14.316], [-3.183, 9.023, -14.245], [-4.198, 4.992, -14.147], [-0.253, 2.604, -14.102], [1.046, 7.195, -14.082], [2.355, 4.368, -14.085], [-1.655, 6.396, -14.036], [-11.046, 5.527, -14.02], [-8.246, 6.219, -13.941], [-9.94, 7.887, -12.442], [0.104, 4.856, -12.372], [-7.944, 4.534, -12.087], [-8.127, 10.088, -12.057], [-1.83, 8.403, -11.995], [-5.994, 8.708, -11.952], [-1.844, 2.945, -11.92], [-3.94, 4.368, -11.877], [-10.027, 6.96, -10.072], [-5.986, 7.058, -10.014], [-1.99, 1.302, -10.002], [-2.021, 6.99, -9.941], [-0.015, 5.681, -10.034], [-8.052, 11.377, -10.024], [-7.956, 5.726, -10.0], [-4.023, 5.727, -9.955], [-10.017, 8.544, -8.057], [-1.983, 2.862, -7.998], [-6.0, 8.584, -7.997], [-2.001, 8.588, -7.987], [0.015, 4.411, -8.003], [-7.999, 4.422, -8.005], [-8.016, 10.104, -8.006], [-3.995, 4.404, -7.983], [-8.004, 5.714, -6.003], [-6.003, 7.021, -6.003], [-4.002, 5.714, -6.003], [-2.001, 7.021, -6.003], [4.002, 5.714, -6.003], [-10.005, 7.021, -6.003], [0.0, 5.714, -6.003], [-2.001, 1.308, -6.003], [-8.004, 4.406, -4.002], [-6.003, 8.57, -4.002], [-4.002, 4.406, -4.002], [-6.003, 2.857, -4.002], [-8.004, 10.119, -4.002], [2.001, 2.857, -4.002], [0.0, 4.406, -4.002], [-2.001, 2.857, -4.002], [-8.004, 5.714, -2.001], [-6.003, 7.021, -2.001], [-4.002, 5.714, -2.001], [-2.001, 7.021, -2.001], [4.002, 5.714, -2.001], [-10.005, 7.021, -2.001], [0.0, 5.714, -2.001], [-2.001, 1.308, -2.001], [-8.004, 4.406, 0.0], [-6.003, 8.57, 0.0], [-4.002, 4.406, 0.0], [-6.003, 2.857, 0.0], [-8.004, 10.119, 0.0], [2.001, 2.857, 0.0], [0.0, 4.406, 0.0], [-2.001, 2.857, 0.0], [-8.004, 5.714, 2.001], [-6.003, 7.021, 2.001], [-4.002, 5.714, 2.001], [-2.001, 7.021, 2.001], [4.002, 5.714, 2.001], [-10.005, 7.021, 2.001], [0.0, 5.714, 2.001], [-2.001, 1.308, 2.001], [-8.004, 4.406, 4.002], [-6.003, 8.57, 4.002], [-4.002, 4.406, 4.002], [-6.003, 2.857, 4.002], [-8.004, 10.119, 4.002], [2.001, 2.857, 4.002], [0.0, 4.406, 4.002], [-2.001, 2.857, 4.002], [-8.004, 5.714, 6.003], [-6.003, 7.021, 6.003], [-4.002, 5.714, 6.003], [-2.001, 7.021, 6.003], [4.002, 5.714, 6.003], [-10.005, 7.021, 6.003], [0.0, 5.714, 6.003], [-2.001, 1.308, 6.003], [-4.009, 4.357, 7.93], [-7.995, 10.11, 7.934], [-8.011, 4.392, 7.973], [0.001, 4.438, 8.042], [-10.016, 8.586, 8.018], [-1.983, 2.849, 8.042], [-2.017, 8.534, 8.052], [-6.004, 8.545, 8.047], [-7.986, 11.474, 9.849], [-4.021, 5.646, 9.893], [-8.046, 5.694, 9.95], [0.013, 5.727, 10.085], [-6.005, 6.964, 10.035], [-10.008, 7.068, 10.048], [-2.042, 6.961, 10.059], [-1.976, 1.327, 10.084], [-7.897, 9.994, 11.661], [-4.026, 4.207, 11.75], [-8.094, 4.402, 11.932], [-2.133, 8.501, 12.076], [-10.023, 8.65, 12.091], [0.02, 4.558, 12.17], [-1.885, 2.827, 12.183], [-5.98, 8.293, 12.265], [-4.706, 5.679, 13.466], [-7.646, 11.218, 13.591], [-7.648, 6.102, 13.571], [0.096, 5.577, 14.399], [-1.423, 1.333, 14.489], [-3.547, 7.846, 14.574], [-10.565, 7.645, 14.564], [-8.037, 8.779, 14.638], [-5.0, 2.974, 14.604], [-2.455, 4.191, 14.684], [-5.498, 9.946, 14.723], [-5.974, 7.246, 15.229], [-6.989, 4.45, 15.716], [2.129, 4.467, 15.921], [-0.399, 3.318, 15.993], [-1.837, 6.518, 16.022], [-8.552, 6.642, 16.033], [-7.347, 11.217, 16.076], [-4.448, 5.358, 16.088], [-3.241, 1.998, 16.161], [-3.912, 7.622, 17.376], [0.164, 5.484, 17.364], [-10.547, 7.866, 17.393], [-7.902, 9.023, 17.457], [-1.182, 1.001, 17.422], [-9.181, 4.591, 17.462], [-5.24, 3.127, 17.439], [-2.476, 4.256, 17.464], [-6.486, 6.188, 17.536], [-8.601, 6.886, 18.892], [2.104, 4.45, 18.796], [-4.452, 5.27, 18.874], [-5.89, 8.294, 18.996], [-11.199, 5.639, 18.813], [-0.499, 3.245, 18.843], [-1.861, 6.547, 18.759], [-7.16, 3.925, 18.976], [-3.18, 2.027, 18.819], [-9.21, 4.758, 20.356], [-10.582, 7.928, 20.258], [-5.121, 2.957, 20.318], [-6.5, 6.09, 20.358], [-7.953, 9.221, 20.301], [-1.193, 0.961, 20.288], [-2.488, 4.262, 20.295], [-3.817, 7.41, 20.315], [0.117, 5.534, 20.249], [-8.538, 6.994, 21.718], [2.02, 4.475, 21.701], [-4.461, 5.18, 21.752], [-5.911, 8.31, 21.772], [-11.217, 5.696, 21.723], [-0.557, 3.26, 21.736], [-1.864, 6.465, 21.759], [-7.107, 3.871, 21.766], [-3.113, 2.007, 21.724]]}}, {"contact_face": "(001)", "contact_strains_percent": [-2.0, -6.7], "area_angstrom2": 91.5, "formula": "Au48Cu36Ga24In28P52", "electron_barrier_eV": 0.98, "hole_barrier_eV": 0.75, "interface_energy_J_per_m2": 0.71, "k_mesh": [4, 2, 1], "largest_force_eV_per_angstrom": 0.037, "relaxation_settled": true, "thickest_mixed_layer_angstrom": 0.0, "contact_atoms": 84, "contact_atoms_over_3.6_angstrom_from_the_semiconductors": 60, "structure_from_the_learned_potential": {"lattice_angstrom": [[8.004, 0.0, 0.0], [0.0, 11.427, 0.0], [-0.029, -5.747, 40.026]], "species": ["Cu", "Cu", "Cu", "Cu", "Cu", "Cu", "Cu", "Cu", "Cu", "Cu", "Cu", "Cu", "Au", "Au", "Au", "Au", "Au", "Au", "Au", "Au", "Au", "Au", "Au", "Au", "P", "P", "P", "P", "In", "In", "In", "In", "P", "P", "P", "P", "Ga", "Ga", "Ga", "Ga", "In", "In", "In", "In", "P", "P", "P", "P", "Ga", "P", "Ga", "P", "Ga", "P", "Ga", "P", "P", "In", "P", "In", "P", "In", "P", "In", "Ga", "P", "Ga", "P", "Ga", "P", "Ga", "P", "P", "In", "P", "In", "P", "In", "P", "In", "Ga", "P", "Ga", "P", "Ga", "P", "Ga", "P", "P", "In", "P", "In", "P", "In", "P", "In", "Ga", "P", "Ga", "P", "Ga", "P", "Ga", "P", "P", "P", "P", "P", "In", "In", "In", "In", "Ga", "Ga", "Ga", "Ga", "P", "P", "P", "P", "In", "In", "In", "In", "P", "P", "P", "P", "Au", "Au", "Au", "Au", "Au", "Au", "Au", "Au", "Au", "Au", "Au", "Au", "Cu", "Cu", "Cu", "Cu", "Cu", "Cu", "Cu", "Cu", "Cu", "Cu", "Cu", "Cu", "Au", "Au", "Au", "Au", "Au", "Au", "Au", "Au", "Au", "Au", "Au", "Au", "Cu", "Cu", "Cu", "Cu", "Cu", "Cu", "Cu", "Cu", "Cu", "Cu", "Cu", "Cu", "Au", "Au", "Au", "Au", "Au", "Au", "Au", "Au", "Au", "Au", "Au", "Au"], "cartesian_positions_angstrom": [[1.034, 9.45, -16.239], [3.015, 3.735, -16.241], [7.017, 3.735, -16.241], [5.037, 9.45, -16.238], [5.062, 5.614, -16.233], [1.06, 5.614, -16.233], [2.987, 11.328, -16.228], [6.988, 11.328, -16.228], [0.996, 1.675, -16.202], [4.999, 1.675, -16.202], [3.053, 7.389, -16.203], [7.056, 7.39, -16.203], [1.022, 3.688, -14.507], [5.024, 3.688, -14.507], [3.03, 9.4, -14.499], [7.032, 9.401, -14.498], [5.07, 7.486, -14.376], [2.983, 1.775, -14.369], [1.068, 7.486, -14.375], [6.985, 1.775, -14.368], [0.975, 11.345, -14.131], [4.977, 11.345, -14.131], [3.076, 5.629, -14.129], [7.078, 5.629, -14.129], [0.16, 10.188, -12.02], [4.162, 10.188, -12.02], [3.86, 4.471, -12.014], [7.862, 4.471, -12.014], [1.891, 2.882, -11.944], [5.893, 2.882, -11.944], [6.128, 8.597, -11.941], [2.126, 8.597, -11.941], [5.984, 1.288, -10.01], [1.982, 1.288, -10.01], [2.034, 7.001, -10.008], [6.036, 7.001, -10.008], [7.994, 11.421, -10.003], [3.992, 11.421, -10.003], [4.024, 5.706, -9.999], [0.022, 5.706, -9.999], [6.023, 2.859, -8.008], [2.021, 2.859, -8.008], [5.992, 8.574, -8.008], [1.99, 8.574, -8.008], [7.99, 10.124, -7.999], [3.988, 10.124, -7.999], [4.025, 4.41, -7.997], [0.023, 4.41, -7.997], [8.004, 0.0, -6.003], [6.003, 7.021, -6.003], [8.004, 5.714, -6.003], [6.003, 1.308, -6.003], [4.002, 0.0, -6.003], [2.001, 7.021, -6.003], [4.002, 5.714, -6.003], [2.001, 1.308, -6.003], [8.004, 10.119, -4.002], [6.003, 8.57, -4.002], [8.004, 4.406, -4.002], [6.003, 2.857, -4.002], [4.002, 10.119, -4.002], [2.001, 8.57, -4.002], [4.002, 4.406, -4.002], [2.001, 2.857, -4.002], [8.004, 0.0, -2.001], [6.003, 7.021, -2.001], [8.004, 5.714, -2.001], [6.003, 1.308, -2.001], [4.002, 0.0, -2.001], [2.001, 7.021, -2.001], [4.002, 5.714, -2.001], [2.001, 1.308, -2.001], [8.004, 10.119, 0.0], [6.003, 8.57, 0.0], [8.004, 4.406, 0.0], [6.003, 2.857, 0.0], [4.002, 10.119, 0.0], [2.001, 8.57, 0.0], [4.002, 4.406, 0.0], [2.001, 2.857, 0.0], [8.004, 0.0, 2.001], [6.003, 7.021, 2.001], [8.004, 5.714, 2.001], [6.003, 1.308, 2.001], [4.002, 0.0, 2.001], [2.001, 7.021, 2.001], [4.002, 5.714, 2.001], [2.001, 1.308, 2.001], [8.004, 10.119, 4.002], [6.003, 8.57, 4.002], [8.004, 4.406, 4.002], [6.003, 2.857, 4.002], [4.002, 10.119, 4.002], [2.001, 8.57, 4.002], [4.002, 4.406, 4.002], [2.001, 2.857, 4.002], [8.004, 0.0, 6.003], [6.003, 7.021, 6.003], [8.004, 5.714, 6.003], [6.003, 1.308, 6.003], [4.002, 0.0, 6.003], [2.001, 7.021, 6.003], [4.002, 5.714, 6.003], [2.001, 1.308, 6.003], [0.014, 10.117, 7.992], [4.016, 10.117, 7.993], [7.983, 4.405, 7.994], [3.981, 4.405, 7.994], [5.984, 2.856, 8.01], [1.982, 2.856, 8.01], [2.012, 8.567, 8.012], [6.014, 8.567, 8.012], [4.011, 11.411, 9.998], [0.009, 11.411, 9.998], [7.979, 5.698, 10.0], [3.976, 5.698, 10.0], [6.022, 1.277, 10.006], [2.02, 1.277, 10.006], [1.967, 6.992, 10.01], [5.969, 6.992, 10.01], [6.099, 2.87, 11.938], [2.098, 2.87, 11.939], [5.884, 8.586, 11.943], [1.882, 8.586, 11.943], [3.849, 10.176, 12.013], [0.132, 4.46, 12.015], [7.851, 10.176, 12.013], [4.134, 4.461, 12.015], [3.042, 11.312, 14.133], [0.944, 5.599, 14.134], [4.946, 5.599, 14.135], [7.044, 11.312, 14.134], [5.036, 1.742, 14.365], [2.952, 7.456, 14.365], [1.034, 1.742, 14.365], [6.954, 7.457, 14.366], [6.999, 3.655, 14.496], [4.99, 9.368, 14.501], [2.997, 3.655, 14.497], [0.988, 9.368, 14.502], [3.022, 1.645, 16.2], [0.966, 7.358, 16.202], [7.023, 1.646, 16.2], [4.967, 7.359, 16.202], [5.03, 11.296, 16.228], [6.958, 5.582, 16.228], [2.956, 5.582, 16.228], [1.028, 11.297, 16.229], [5.005, 3.704, 16.236], [1.002, 3.705, 16.236], [2.983, 9.418, 16.238], [6.984, 9.418, 16.238], [4.992, 9.35, 18.098], [0.99, 9.35, 18.098], [7.006, 11.263, 18.143], [5.004, 1.745, 18.118], [3.004, 11.263, 18.144], [1.002, 1.745, 18.118], [7.0, 3.636, 18.097], [4.986, 5.549, 18.144], [2.998, 3.636, 18.097], [0.984, 5.549, 18.144], [6.989, 7.458, 18.118], [2.987, 7.458, 18.119], [5.004, 11.254, 20.011], [1.001, 11.254, 20.011], [7.001, 1.751, 20.012], [5.0, 3.638, 20.012], [2.999, 1.752, 20.012], [0.998, 3.638, 20.012], [6.989, 5.539, 20.012], [4.99, 7.464, 20.012], [2.987, 5.539, 20.012], [0.988, 7.464, 20.012], [6.992, 9.352, 20.012], [2.99, 9.352, 20.012], [4.993, 9.348, 21.925], [0.991, 9.348, 21.926], [7.008, 11.262, 21.88], [5.005, 1.744, 21.906], [3.006, 11.262, 21.88], [1.003, 1.744, 21.906], [7.002, 3.636, 21.928], [4.987, 5.548, 21.88], [3.0, 3.636, 21.928], [0.986, 5.548, 21.88], [6.99, 7.457, 21.906], [2.988, 7.457, 21.906]]}, "structure_relaxed_in_r2scan": {"lattice_angstrom": [[8.004, 0.0, 0.0], [0.0, 11.427, 0.0], [-0.031, -5.731, 40.053]], "species": ["Cu", "Cu", "Cu", "Cu", "Cu", "Cu", "Cu", "Cu", "Cu", "Cu", "Cu", "Cu", "Au", "Au", "Au", "Au", "Au", "Au", "Au", "Au", "Au", "Au", "Au", "Au", "P", "P", "P", "P", "In", "In", "In", "In", "P", "P", "P", "P", "Ga", "Ga", "Ga", "Ga", "In", "In", "In", "In", "P", "P", "P", "P", "Ga", "P", "Ga", "P", "Ga", "P", "Ga", "P", "P", "In", "P", "In", "P", "In", "P", "In", "Ga", "P", "Ga", "P", "Ga", "P", "Ga", "P", "P", "In", "P", "In", "P", "In", "P", "In", "Ga", "P", "Ga", "P", "Ga", "P", "Ga", "P", "P", "In", "P", "In", "P", "In", "P", "In", "Ga", "P", "Ga", "P", "Ga", "P", "Ga", "P", "P", "P", "P", "P", "In", "In", "In", "In", "Ga", "Ga", "Ga", "Ga", "P", "P", "P", "P", "In", "In", "In", "In", "P", "P", "P", "P", "Au", "Au", "Au", "Au", "Au", "Au", "Au", "Au", "Au", "Au", "Au", "Au", "Cu", "Cu", "Cu", "Cu", "Cu", "Cu", "Cu", "Cu", "Cu", "Cu", "Cu", "Cu", "Au", "Au", "Au", "Au", "Au", "Au", "Au", "Au", "Au", "Au", "Au", "Au", "Cu", "Cu", "Cu", "Cu", "Cu", "Cu", "Cu", "Cu", "Cu", "Cu", "Cu", "Cu", "Au", "Au", "Au", "Au", "Au", "Au", "Au", "Au", "Au", "Au", "Au", "Au"], "cartesian_positions_angstrom": [[1.024, 9.443, -16.253], [3.021, 3.731, -16.257], [7.022, 3.73, -16.257], [5.026, 9.444, -16.253], [5.055, 5.594, -16.254], [1.053, 5.594, -16.254], [2.99, 11.306, -16.25], [6.992, 11.306, -16.25], [0.985, 1.638, -16.209], [4.988, 1.638, -16.209], [3.059, 7.354, -16.208], [7.061, 7.354, -16.208], [1.017, 3.654, -14.54], [5.019, 3.654, -14.54], [3.027, 9.367, -14.532], [7.029, 9.367, -14.531], [5.083, 7.454, -14.362], [2.962, 1.743, -14.359], [1.081, 7.454, -14.361], [6.964, 1.743, -14.359], [0.956, 11.313, -14.134], [4.957, 11.313, -14.134], [3.088, 5.597, -14.132], [7.09, 5.597, -14.132], [0.152, 10.192, -12.001], [4.153, 10.192, -12.001], [3.866, 4.477, -11.997], [7.868, 4.477, -11.997], [1.907, 2.877, -11.971], [5.909, 2.877, -11.97], [6.111, 8.592, -11.968], [2.109, 8.592, -11.968], [5.975, 1.296, -10.012], [1.973, 1.296, -10.012], [2.037, 7.01, -10.011], [6.039, 7.01, -10.011], [7.984, 11.424, -9.994], [3.983, 11.424, -9.994], [4.029, 5.711, -9.992], [0.027, 5.711, -9.992], [6.019, 2.861, -8.014], [2.017, 2.861, -8.014], [5.991, 8.576, -8.014], [1.989, 8.576, -8.014], [7.99, 10.123, -7.993], [3.988, 10.123, -7.993], [4.02, 4.409, -7.992], [0.018, 4.408, -7.992], [8.004, 0.0, -6.003], [6.003, 7.021, -6.003], [8.004, 5.714, -6.003], [6.003, 1.308, -6.003], [4.002, 0.0, -6.003], [2.001, 7.021, -6.003], [4.002, 5.714, -6.003], [2.001, 1.308, -6.003], [8.004, 10.119, -4.002], [6.003, 8.57, -4.002], [8.004, 4.406, -4.002], [6.003, 2.857, -4.002], [4.002, 10.119, -4.002], [2.001, 8.57, -4.002], [4.002, 4.406, -4.002], [2.001, 2.857, -4.002], [8.004, 0.0, -2.001], [6.003, 7.021, -2.001], [8.004, 5.714, -2.001], [6.003, 1.308, -2.001], [4.002, 0.0, -2.001], [2.001, 7.021, -2.001], [4.002, 5.714, -2.001], [2.001, 1.308, -2.001], [8.004, 10.119, 0.0], [6.003, 8.57, 0.0], [8.004, 4.406, 0.0], [6.003, 2.857, 0.0], [4.002, 10.119, 0.0], [2.001, 8.57, 0.0], [4.002, 4.406, 0.0], [2.001, 2.857, 0.0], [8.004, 0.0, 2.001], [6.003, 7.021, 2.001], [8.004, 5.714, 2.001], [6.003, 1.308, 2.001], [4.002, 0.0, 2.001], [2.001, 7.021, 2.001], [4.002, 5.714, 2.001], [2.001, 1.308, 2.001], [8.004, 10.119, 4.002], [6.003, 8.57, 4.002], [8.004, 4.406, 4.002], [6.003, 2.857, 4.002], [4.002, 10.119, 4.002], [2.001, 8.57, 4.002], [4.002, 4.406, 4.002], [2.001, 2.857, 4.002], [8.004, 0.0, 6.003], [6.003, 7.021, 6.003], [8.004, 5.714, 6.003], [6.003, 1.308, 6.003], [4.002, 0.0, 6.003], [2.001, 7.021, 6.003], [4.002, 5.714, 6.003], [2.001, 1.308, 6.003], [0.012, 10.121, 7.99], [4.014, 10.121, 7.99], [7.985, 4.408, 7.991], [3.983, 4.409, 7.991], [5.985, 2.862, 8.011], [1.983, 2.863, 8.011], [2.011, 8.576, 8.012], [6.013, 8.576, 8.011], [4.019, 11.423, 9.987], [0.017, 11.423, 9.987], [7.974, 5.709, 9.987], [3.972, 5.709, 9.987], [6.028, 1.292, 10.002], [2.026, 1.292, 10.002], [1.962, 7.006, 10.003], [5.964, 7.006, 10.003], [6.09, 2.871, 11.958], [2.089, 2.871, 11.958], [5.897, 8.585, 11.959], [1.894, 8.585, 11.959], [3.853, 10.183, 11.989], [0.131, 4.469, 11.989], [7.855, 10.184, 11.989], [4.133, 4.469, 11.989], [3.057, 11.291, 14.126], [0.926, 5.578, 14.127], [4.928, 5.578, 14.127], [7.059, 11.291, 14.126], [5.051, 1.722, 14.346], [2.933, 7.436, 14.346], [1.049, 1.722, 14.346], [6.935, 7.436, 14.346], [6.998, 3.632, 14.523], [4.988, 9.345, 14.524], [2.996, 3.632, 14.523], [0.986, 9.345, 14.524], [3.027, 1.619, 16.195], [0.955, 7.333, 16.196], [7.029, 1.62, 16.195], [4.957, 7.333, 16.196], [5.025, 11.288, 16.237], [6.96, 5.574, 16.237], [2.959, 5.574, 16.237], [1.023, 11.288, 16.237], [4.995, 3.709, 16.241], [0.993, 3.71, 16.241], [2.99, 9.423, 16.241], [6.992, 9.423, 16.241], [4.992, 9.344, 18.101], [0.99, 9.344, 18.101], [7.0, 11.261, 18.163], [4.999, 1.742, 18.12], [2.998, 11.261, 18.163], [0.997, 1.742, 18.12], [6.995, 3.631, 18.1], [4.986, 5.547, 18.163], [2.993, 3.631, 18.1], [0.984, 5.547, 18.163], [6.987, 7.455, 18.12], [2.985, 7.455, 18.12], [5.0, 11.251, 20.018], [0.997, 11.251, 20.018], [7.003, 1.759, 20.018], [4.992, 3.628, 20.018], [3.001, 1.76, 20.018], [0.99, 3.628, 20.018], [6.987, 5.537, 20.018], [4.983, 7.471, 20.018], [2.985, 5.537, 20.018], [0.981, 7.471, 20.019], [6.995, 9.342, 20.018], [2.993, 9.342, 20.018], [4.992, 9.346, 21.935], [0.99, 9.346, 21.936], [7.0, 11.262, 21.873], [5.0, 1.744, 21.917], [2.998, 11.262, 21.873], [0.998, 1.744, 21.917], [6.995, 3.632, 21.937], [4.986, 5.548, 21.874], [2.993, 3.632, 21.938], [0.984, 5.548, 21.875], [6.987, 7.456, 21.918], [2.985, 7.456, 21.918]]}}], "notes_on_the_results": {"notes": ["the search could add or remove atoms at the chemical potentials given, as if from a reservoir, and the interface energy includes what that gained; had the two crystals been their only source, with pure elements left over or the alloy's proportions shifted, the same cells would give 0.80 J/m², or less if those elements reacted in turn"]}, "run_times": ["structure search with the learned potential PET-MAD, 5 runs (92 to 256 atoms): 585 to 1,786 s each on 16 vCPUs (AMD EPYC).", "r²SCAN relaxation in our DFT code (256 atoms): 434 s on 60 vCPUs (AMD EPYC).", "r²SCAN single point in our DFT code (256 atoms): 2,770 s on 60 vCPUs (Intel Xeon).", "r²SCAN relaxation in our DFT code, 3 runs (139 to 188 atoms): 142 to 286 s each on 16 vCPUs (AMD EPYC).", "r²SCAN single point in our DFT code (139 atoms): 194 s on 16 vCPUs (AMD EPYC).", "r²SCAN single point in our DFT code, 2 runs (187 to 188 atoms): 187 to 330 s each on 60 vCPUs (Intel Xeon)."]}